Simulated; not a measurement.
{"formula": "CsZr2(PO4)3", "space_group": "R-3c", "property": "Bader charges", "method": {"name": "r²SCAN, with Bader's analysis of the density", "program": "our DFT code", "known_error": "In our tests on over 100 crystals, our DFT code's and VASP's mean charges of an element differed by 0.01 e in the median, and by about 0.3 e at most, in perchlorates, where our DFT code's match a calculation with all the electrons."}, "notes": ["A Bader charge is not an oxidation state: in a salt it's usually smaller, and in an alloy it also counts how the atoms share the space.", "Our own script averages the atoms' charges, and gives any maximum of the density on a bond between two like atoms of a non-metal or metalloid to those atoms.", "The remaining notes are on the crystal's structure and ground state.", "The gap in r²SCAN is typically 20 to 30% too narrow, by our tests."], "structure": {"cell": {"a": 8.619, "c": 25.093}, "sites": [["Cs", "6b", 0, 0, 0], ["Zr", "12c", 0, 0, 0.1531], ["P", "18e", 0.2823, 0, 0.25], ["O", "36f", 0.0262, 0.2051, 0.8965], ["O", "36f", 0.0674, 0.2177, 0.2032]], "relaxed_in": "r²SCAN", "starting_structure": "a measured one from the Crystallography Open Database"}, "values": {"mean_charges_e": {"Cs": 0.91, "Zr": 2.82, "P": 3.91, "O": -1.52}, "mean_basin_volumes_Å3": {"Cs": 34.2, "Zr": 10.1, "P": 2.7, "O": 16.7}}, "ground_state": {"method": "r²SCAN", "program": "our DFT code", "energy_above_hull_meV_per_atom": 0, "magnetic_order": "none"}, "notes_on_the_results": {"notes": ["The basins leave out 2% of the cell, where the density is under 0.001 electrons per bohr³."]}, "run_times": {"this_property": ["Our DFT code, r²SCAN single point with Bader charges (36 atoms, 108 k-points): 17 s on 16 vCPUs (AMD EPYC)."]}}